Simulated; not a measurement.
{"formula": "Nb3Au2", "space_group": "I4/mmm", "property": "surface energy and work function", "of": {"face": "(0 0 1)", "termination": "Au, with Nb at 1.52 Å beneath it as cut"}, "method": {"name": "r²SCAN on a slab", "program": "dft", "known_error": "In our r²SCAN tests, work functions were 0.2 eV too low on average and up to 0.7 (37 faces of 16 crystals), and five elements' mean surface energies within 21% of measurement; compounds' are untested."}, "notes": ["The surface stress is rough: in our test on one face of a metal, it went from 0.8 to 1.9 N/m with the mesh and the thickness.", "The cut breaks 34.5 Au–Au (2.86 Å) and 17.3 Nb–Au (3.06 Å) bonds per nm², for the two new faces together.", "The slab is bare and stoichiometric. A learned potential (PET-OMat) chose its cut and starting positions, from which r²SCAN relaxed it. A reconstruction may have been missed, and no other thickness was tried.", "The values leave out spin–orbit coupling."], "values": {"surface_energy_J_per_m2": 1.62, "work_function_eV": 4.74, "tensile_surface_stress_averaged_over_directions_N_per_m": 3.3, "outer_atoms_move_out_from_slab_middle_A": {"Au": -0.01}}, "structure": {"cell": {"a": 3.403, "c": 15.275}, "sites": [["Nb", "2a", 0, 0, 0], ["Nb", "4e", 0, 0, 0.3999], ["Au", "4e", 0, 0, 0.1995]], "relaxed_in": "r²SCAN", "starting_structure": "a measured one from the Crystallography Open Database", "slab": {"atoms": 10, "thickness_A": 15.3, "surface_cell": {"a": 3.4, "b": 3.4, "gamma": 90.0}}}, "ground_state": {"method": "r²SCAN", "program": "dft", "energy_above_hull_meV_per_atom": 0, "magnetic_order": "none"}, "run_times": {"this_property": ["The learned potential PET-OMat, first guess at the structure, which DFT may not use (5 atoms): 10 s on 4 vCPUs (AMD EPYC).", "The learned potential PET-OMat, screening and relaxations of candidate slabs, 3 runs (at most 112 atoms): from 32 s (1 face) to 90 s (14 faces) on 16 vCPUs (AMD EPYC), summing to 2.8 min.", "r²SCAN relaxation in a fixed cell, 6 runs (cell with vacuum): from 16 s (10 atoms, 121 k-points, 3 steps) to 11 min (30 atoms, 44 k-points, 5 steps) on 16 vCPUs, summing to 43 min.", "r²SCAN single point, 4 runs: from 35 s (10 atoms, 256 k-points, cell with vacuum) to 1.8 min (5 atoms, 2,208 k-points) on 4 vCPUs (Intel Xeon), summing to 5.1 min.", "r²SCAN single point, 7 runs: from 25 s (10 atoms, 1,280 k-points) to 8.3 min (60 atoms, 48 k-points, cell with vacuum) on 16 vCPUs, summing to 24 min.", "Together these used 19 vCPU-hours.", "These runs were for 6 cuts of its faces together."]}}